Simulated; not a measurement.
{"formula": "Rb4TlCl5", "space_group": "I4/m", "property": "band gap", "method": {"name": "HSE06, without phonons or spin–orbit coupling, but for the values that name the coupling", "program": "dft", "known_error": "In our tests on ten halides of Tl or Pb, HSE06 without spin–orbit coupling missed the measured gap by 0.3 eV on average, either way."}, "notes": ["HSE06's band edges were sought on its k-mesh, at points where the ground state's bands lie at or near their edges, and where its own levels pointed to a narrower gap. So a place that symmetry doesn't fix is usually taken from those bands, and is only rough.", "The change that spin–orbit coupling makes to the gap is from HSE06 made self-consistent with it.", "In our tests on five halides of Tl or Pb, HSE06's gap with the coupling was 0.4 to 1.0 eV narrower than the measured one.", "Coordinates of k are in the reciprocal axes of the conventional cell."], "values": {"band_gap_eV": 5.08, "gap_type": "indirect, but nearly direct", "valence_top_at": "zone-boundary point k = (0.5, 0.5, 0.5)", "conduction_bottom_at": "near k = (0.16, 0, 0.49)", "least_direct_gap_eV": 5.1, "least_direct_gap_at": "zone-boundary point k = (0.5, 0, 0.5)", "band_gap_with_spin_orbit_eV": 4.62, "gap_type_with_spin_orbit": "direct, or nearly so", "least_direct_gap_with_spin_orbit_eV": 4.62}, "structure": {"cell": {"a": 10.286, "c": 6.506}, "sites": [["Rb", "8h", 0.2011, 0.4002, 0], ["Tl", "2a", 0, 0, 0], ["Cl", "2b", 0, 0, 0.5], ["Cl", "8h", 0.0982, 0.703, 0]], "relaxed_in": "r²SCAN+rVV10", "starting_structure": "a calculated one from the Alexandria database"}, "ground_state": {"method": "r²SCAN+rVV10", "program": "dft", "energy_above_hull_meV_per_atom": 11, "band_gap_eV": 4.5, "band_gap_with_spin_orbit_eV": 4.02, "magnetic_order": "none"}, "run_times": {"this_property": ["HSE06 single point with band energies, 2 runs (10 atoms, 3×3×3 k-mesh): 11 s (bands at 4 k-points) and 12 s (bands at 3 k-points) on 16 vCPUs (AMD EPYC).", "HSE06+SOC single point with band energies (10 atoms, 3×3×3 k-mesh, bands at 3 k-points): 2.0 min on 16 vCPUs (Intel Xeon).", "Together these used 39 vCPU-minutes."]}}